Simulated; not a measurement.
{"formula": "NbVW2S8", "space_group": "Pmm2", "property": "band gap", "method": {"name": "HSE06, without phonons or spin–orbit coupling", "program": "dft", "known_error": "In our tests HSE06 left no gap in two magnets that are measured to have one of about 1 eV or more."}, "notes": ["The calculation keeps the crystal's symmetry, so it could miss a gap that needs orbitals or charges to order, or atoms to pair.", "Spin–orbit coupling, which is left out, can open a gap in a partly filled 4d or 5d shell.", "An atomic sphere holds only a third to three quarters of a 4d or 5d ion's spin.", "The remaining notes are on the crystal's structure and ground state.", "Without a U, r²SCAN+rVV10 can turn an insulating sulfide or selenide with moments into a metal, as r²SCAN did GaV₄S₈ in our tests, though most such metals had no gap in HSE06 either.", "r²SCAN+rVV10 can give a metal moments that are too large, or that the real one lacks, and can choose the wrong order."], "structure": {"cell": {"a": 3.211, "b": 12.253, "c": 5.59}, "sites": [["Nb", "1a", 0, 0, 0], ["V", "1b", 0, 0.5, 0.3489], ["W", "1c", 0.5, 0, 0.5123], ["W", "1d", 0.5, 0.5, 0.8325], ["S", "2g", 0, 0.1256, 0.3445], ["S", "2g", 0, 0.3776, 0.0108], ["S", "2h", 0.5, 0.1297, 0.8347], ["S", "2h", 0.5, 0.377, 0.5011]], "relaxed_in": "r²SCAN+rVV10", "starting_structure": "a calculated one, made by putting other elements into a structure from the Materials Project or the Crystallography Open Database and relaxing it with the learned potential PET-OMat"}, "values": {"band_gap_eV": 0.0, "sizes_of_the_largest_moments_within_atomic_spheres_μB": {"V": 0.91, "W": 0.23, "Nb": 0.23}}, "ground_state": {"method": "r²SCAN+rVV10", "program": "dft", "energy_above_hull_meV_per_atom": 43, "band_gap_eV": 0.0, "band_gap_with_spin_orbit_eV": 0.0, "magnetic_order": "antiferromagnetic"}, "run_times": {"this_property": ["HSE06 single point with band energies, 2 runs (24 atoms, 48 k-points, bands at 6 k-points, spin-polarised): 1.9 to 2.1 min each on 32 vCPUs (Intel Xeon).", "PBEsol+U single point, 4 runs (24 atoms, 6 k-points, spin-polarised): 18 to 34 s each on 4 vCPUs (Intel Xeon), summing to 1.9 min.", "PBEsol+U search for the lowest filling of the orbitals (24 atoms, 6 k-points, spin-polarised, light settings): 5.2 min on 4 vCPUs (Intel Xeon).", "Together these used 2.6 vCPU-hours."]}}